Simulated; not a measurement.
{"formula": "AgAsP2Se6", "space_group": "R-3", "property": "spin–orbit splittings at the band edges", "method": {"name": "r²SCAN with spin–orbit coupling", "program": "dft", "known_error": "In our tests on 11 semiconductors with no atom heavier than tellurium, r²SCAN's split-off energies were typically 5% under the measured ones (in Carrier and Wei, arXiv:cond-mat/0403409), while its gaps are usually too narrow, and its spin splittings have had only one test against measurement (Sakano et al., arXiv:1205.3005)."}, "notes": ["The bands, and so the gap, were made self-consistent with spin–orbit coupling, with no atom moved.", "The crystal has an inversion, which with time reversal keeps every level twofold, so no band's spins are split.", "Coordinates of k are in the reciprocal axes of the conventional cell.", "The remaining notes are on the crystal's structure and ground state.", "r²SCAN+rVV10 puts Cu's and Ag's filled d levels too high, so such a compound's gap is typically 0.6 to 1.1 eV too narrow, and can close."], "caution": "Some of these results are doubtful; see the notes after them.", "structure": {"cell": {"a": 6.45, "c": 40.553}, "sites": [["Ag", "6c", 0, 0, 0.0857], ["As", "6c", 0, 0, 0.4168], ["P", "6c", 0, 0, 0.2222], ["P", "6c", 0, 0, 0.2773], ["Se", "18f", 0.0029, 0.3559, 0.1271], ["Se", "18f", -0.0009, 0.6547, 0.0409]], "relaxed_in": "r²SCAN+rVV10", "starting_structure": "a guess, made by putting other elements into another crystal's structure, and relaxing or resizing it with learned potentials"}, "values": {"r²SCAN_gap_without_the_coupling_eV": 1.48, "r²SCAN_gap_with_the_coupling_eV": 1.42, "valence_top_at": "Γ", "conduction_bottom_at": "near k = (0.3, 0.34, 0.23)", "valence_spin_splitting_meV": 0, "valence_spin_splitting_coefficient_α_eV_Å": 0, "conduction_spin_splitting_meV": 0, "conduction_spin_splitting_coefficient_α_eV_Å": 0}, "ground_state": {"method": "r²SCAN+rVV10", "program": "dft", "energy_above_hull_meV_per_atom": 0, "magnetic_order": "none"}, "notes_on_the_results": {"notes": ["Without the coupling, the valence edge at Γ has three levels within 278 meV. With it, the second pair of levels there lies 239 meV lower than the first, and the third 351 meV lower. The closest fit to one threefold level has a split-off energy of 145 meV. That doesn't count as a value, since without the coupling another level lies only 118 meV beyond them, and may be among those pairs.", "Without the coupling, the conduction edge isn't a threefold level that lies clear of the other bands, so it gets no split-off energy."]}, "run_times": {"this_property": ["r²SCAN single point (20 atoms, 25 k-points): 11 s on 4 vCPUs (AMD EPYC).", "r²SCAN single point (20 atoms, 98 k-points): 7 s on 16 vCPUs (AMD EPYC).", "r²SCAN single point with band energies, 3 runs (20 atoms, 25 k-points): from 11 s (bands at 38 k-points) to 24 s (bands at 60 k-points) on 16 vCPUs (AMD EPYC), summing to 50 s.", "r²SCAN+SOC single point with band energies (20 atoms, 25 k-points, with a search for the band edges over many further k-points): 40 s on 16 vCPUs (AMD EPYC).", "Together these used 27 vCPU-minutes."]}}